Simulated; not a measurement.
{"property": "core-level binding energies and their shifts (XPS)", "surface": "bare W(110)", "species": "PH3 (phosphine), after a reaction on the surface. It is split into HP (bonded to the surface's W) and 2 × H (bonded to the surface's W). Within the adsorbate 2 P–H bonds opened.", "series": ["Core levels of the products of the adsorption of the hydrides of Si, P, S and Cl on bare W(110), changing the element", "Core levels of the products of the adsorption of the hydrides of group 15 on bare W(110), changing the element", "Core levels of the products of the adsorption of the compounds MH3 on bare W(110), changing the central atom M", "Core levels of the products of the adsorption of PH3 on the close-packed faces of bare metals, changing the metal", "Core levels of the products of the adsorption of PH3 on the metals, nitrides and oxides that meet in selective deposition, changing the surface"], "slab": "The slab was cut from the bulk crystal, with 4 atomic layers. The lowest 2 are held at the bulk's places. Here its cell has 64 W, P and 3 H in all, on 1.13 nm², which makes 0.88 of the added species per nm².", "definition": "A binding energy is the energy that takes one electron out of that atom's core shell, with the other electrons relaxed and the nuclei held, as in the main line of an X-ray photoelectron spectrum (XPS). It counts from the Fermi level. For a shift from a gas, the clean face's work function is added. A shift is this line less the other, so that a positive one is a higher binding energy. Its initial-state part is the change in the depth of the shell's Kohn–Sham level without a hole, and its final-state part is the rest, which is negative where the hole is better screened. Satellites, multiplets and vibrations are left out.", "method": "Plane-wave PAW DFT in VASP 6.6.1, in r²SCAN, RPBE and PBEsol, all on that one structure, with a cutoff of 450 eV, real-space projectors, Gaussian smearing of 0.15 eV, a Γ-centred 3×3 mesh, and the Coulomb kernel cut off across the vacuum. The PAW files are W_sv_GW, P_GW and H. Each energy is the difference of two self-consistent total energies, with and without the hole (ΔSCF). The hole is spherical and has no spin, and the rest of the core is frozen. The runs have no spin. The electron goes to the Fermi level. Our own classical correction, for a charge and its mirror image with the calculated dipole, takes out the repulsion of the hole's periodic images. Charges are Bader's, from critic2, and count the hole's own. They're only a rough guide to a shift, since a hole makes its atom's basin swell, and the border between two atoms of one element moves easily. So a species' gain of Bader electrons overstates what the hole draws from the slab, most of all where its atom is bonded to the surface. A bond here is a distance within about 0.4 Å of the sum of two covalent radii.", "scale": "The calculation gives only differences, so each functional is made to match one measured line of each element, which no shift depends on: P 2p3/2 at 137.04 eV in PH3 gas (our estimate from the 136.87 eV of Perry et al., 1974, on a later calibration); W 4f7/2 at 31.4 eV from the Fermi level in tungsten (as given by the X-Ray Data Booklet).", "known_errors": "Our lab check was on faces of metals, clean and with atoms or small molecules. r²SCAN missed 19 measured shifts of the substrate's own top atoms by 0.07 eV on average, or 20% of their mean size (RPBE by 0.06 eV and PBEsol by 0.06 eV), and by 0.1 at most, and had the right sign in 15 of the 15 of 0.2 eV or more. It missed 34 binding energies by 0.20 eV on average, or 0.05% (RPBE by 0.26 eV and PBEsol by 0.27 eV), and by 0.7 at most. In a change of those from one species or surface to another it missed by 0.29 eV, or 23% of the changes' mean size. That met our own marks. It had no case like this one, with such a species on this sort of substrate, so these values' errors may be larger. On the molecules by which we chose the PAW files, r²SCAN's shifts differed on average from those of all-electron PySCF, whose whole core relaxes, by 0.25 eV for P (7%; 6 molecules; 0.10 eV in the final-state part alone) and 0.07 eV for W (1%; 4 molecules; 0.03 eV in the final-state part alone). In tests on Al, Cu or Ru, a line moved by 0.02 eV on average and 0.07 at most with the holes twice as far apart, at the same coverage (6 holes, in PBEsol); by 0.01 eV on average and 0.02 at most with a finer k-mesh (6 holes, in PBEsol); by 0.04 eV on average and 0.14 at most with a cutoff of 600 eV and exact projectors (6 holes, in r²SCAN). At the top of a tall species the holes' distance moved one by 0.11 eV. No thicker slab of a metal was tested. No shift of a surface species from a free molecule was checked against measurements, and such a one also has the error of the face's vacuum level. The lines are for this coverage, and include the field of the species in the other cells. In three PBEsol tests outside metals, a quarter of the coverage moved a line by 0.14 to 0.37 eV, or 14 to 27% of the species' change to the vacuum level. A line also depends on its structure: bonds 0.02 Å shorter moved one molecule's Hf 4f by 0.22 eV.", "substrate": {"about": "Its own lines are of a hole in a supercell of 64 atoms of the bulk crystal, at the slab's calculated lattice. The scales' crystals have lattices of their own, so even a pure metal's line can differ a little from the one that sets its scale.", "binding_energy_eV": {"W 4f7/2": {"r²SCAN": 31.39, "RPBE": 31.39, "PBEsol": 31.39}}, "clean_face's_work_function_eV": {"r²SCAN": 4.92, "RPBE": 4.68, "PBEsol": 4.92}, "work_function_with_the_species_in_r²SCAN_eV": 4.64}, "lines": [{"line": "P 2p3/2", "atom": "P1", "which_is": "P in HP, bonded to H, and to 4 W of the surface", "atoms_like_it_with_itself": 1, "bond_lengths_ang": {"H": [1.42], "surface W": [2.38, 2.39, 2.72, 2.74]}, "height_over_the_clean_face's_outermost_heavy_atom_ang": 1.7, "binding_energy_eV": {"r²SCAN": 129.2, "RPBE": 129.27, "PBEsol": 129.34}, "shifts": [{"from": "free PH3's P bonded to 3 H", "eV": {"r²SCAN": -2.92, "RPBE": -3.09, "PBEsol": -2.78}, "initial-state_part_in_r²SCAN_eV": 1.19, "final-state_part_in_r²SCAN_eV": -4.11}], "in_r²SCAN": {"bader_charge_without_and_with_the_hole_e": [-0.3, -0.73], "species'_gain_of_bader_electrons_with_the_hole": 0.97, "correction_for_the_hole's_images_already_included_eV": 0.0}}, {"line": "W 4f7/2", "atom": "W2", "which_is": "surface W bonded to H and 10 W, and to P of the species", "atoms_like_it_with_itself": 2, "bond_lengths_ang": {"H": [2.0], "W": "2.69 to 3.36", "species P": [2.39]}, "height_over_the_clean_face's_outermost_heavy_atom_ang": 0.0, "binding_energy_eV": {"r²SCAN": 31.23, "RPBE": 31.22, "PBEsol": 31.22}, "shifts": [{"from": "the substrate's own line", "eV": {"r²SCAN": -0.16, "RPBE": -0.17, "PBEsol": -0.17}, "initial-state_part_in_r²SCAN_eV": -0.03, "final-state_part_in_r²SCAN_eV": -0.13}], "in_r²SCAN": {"bader_charge_without_and_with_the_hole_e": [0.29, -0.31], "range_of_the_like_atoms'_initial-state_shifts_from_this_one_eV": [0.0, 0.22], "correction_for_the_hole's_images_already_included_eV": 0.0}}, {"line": "W 4f7/2", "atom": "W3", "which_is": "surface W bonded to 2 H and 10 W", "atoms_like_it_with_itself": 1, "bond_lengths_ang": {"H": [1.92, 2.07], "W": "2.68 to 3.22"}, "height_over_the_clean_face's_outermost_heavy_atom_ang": 0.0, "binding_energy_eV": {"r²SCAN": 31.29, "RPBE": 31.29, "PBEsol": 31.28}, "shifts": [{"from": "the substrate's own line", "eV": {"r²SCAN": -0.1, "RPBE": -0.1, "PBEsol": -0.11}, "initial-state_part_in_r²SCAN_eV": 0.03, "final-state_part_in_r²SCAN_eV": -0.13}], "in_r²SCAN": {"bader_charge_without_and_with_the_hole_e": [0.24, -0.34], "correction_for_the_hole's_images_already_included_eV": 0.0}}, {"line": "W 4f7/2", "atom": "W4", "which_is": "surface W bonded to 10 W, and to P of the species", "atoms_like_it_with_itself": 2, "bond_lengths_ang": {"W": "2.68 to 3.36", "species P": [2.38]}, "height_over_the_clean_face's_outermost_heavy_atom_ang": 0.0, "binding_energy_eV": {"r²SCAN": 31.14, "RPBE": 31.14, "PBEsol": 31.15}, "shifts": [{"from": "the substrate's own line", "eV": {"r²SCAN": -0.25, "RPBE": -0.25, "PBEsol": -0.24}, "initial-state_part_in_r²SCAN_eV": -0.14, "final-state_part_in_r²SCAN_eV": -0.11}], "in_r²SCAN": {"bader_charge_without_and_with_the_hole_e": [0.11, -0.49], "range_of_the_like_atoms'_initial-state_shifts_from_this_one_eV": [0.0, 0.23], "correction_for_the_hole's_images_already_included_eV": 0.0}}, {"line": "W 4f7/2", "atom": "W5", "which_is": "surface W bonded to H and 10 W", "atoms_like_it_with_itself": 2, "bond_lengths_ang": {"H": [1.9], "W": "2.68 to 3.16"}, "height_over_the_clean_face's_outermost_heavy_atom_ang": 0.0, "binding_energy_eV": {"r²SCAN": 31.21, "RPBE": 31.21, "PBEsol": 31.21}, "shifts": [{"from": "the substrate's own line", "eV": {"r²SCAN": -0.19, "RPBE": -0.18, "PBEsol": -0.18}, "initial-state_part_in_r²SCAN_eV": -0.05, "final-state_part_in_r²SCAN_eV": -0.14}], "in_r²SCAN": {"bader_charge_without_and_with_the_hole_e": [0.13, -0.46], "correction_for_the_hole's_images_already_included_eV": 0.0}}], "agreement_of_the_functionals": {"shifts_whose_sign_they_agree_on": 4, "shifts_whose_sign_they_disagree_on": 0, "other_shifts_within_0.1_eV_of_zero_in_one_or_more": 1, "their_mean_span": "0.07 eV, or 9% of the shifts' mean size"}, "clean_face's_top_atoms'_binding_energies_in_r²SCAN_eV": ["W bonded to 10 W, 0.0 Å deep: 31.16", "W bonded to 14 W, 2.2 Å deep: 31.40"], "structure": {"about": "In Å, with z along the outward normal. The atoms with lines are numbered, and the rest of the species and the slab's nearest atoms follow.", "cell_ang": [[10.951, 0.0, 0.0], [-3.65, 10.325, 0.0], [0.0, 0.0, 20.0]], "atoms": ["P1 0.00 0.00 0.00", "W2 1.00 1.37 -1.68", "W3 3.65 -6.40 -1.68", "W4 -0.97 -1.34 -1.71", "W5 0.92 -6.45 -1.70", "H -0.02 0.04 1.42", "H 2.17 -7.34 -0.58", "H 4.94 -7.30 -0.59", "W 0.01 -7.73 -3.87", "W -1.86 -2.59 -3.91", "W 4.55 -5.13 -3.87", "W 1.81 -5.14 -3.88", "W 1.84 2.63 -3.91", "W 3.69 1.30 -1.72", "W 2.74 -7.73 -3.85", "W -3.67 -1.27 -1.72", "W -0.01 -3.88 -1.72", "W 1.80 -1.25 -1.61", "W -0.01 0.02 -3.87", "W -1.82 1.27 -1.61", "W 2.70 -3.83 -1.71", "W -1.83 -6.45 -1.71", "W 6.40 -6.43 -1.72", "W 2.72 0.03 -3.86", "W -2.75 -3.86 -1.73", "W -2.74 0.01 -3.86", "W 0.89 -2.56 -3.86", "W 5.45 -3.85 -1.72", "W -0.92 -5.15 -3.88", "W -0.89 -9.03 -1.71"]}, "run_times": ["the ground state of a slab in VASP, in PBEsol and then RPBE and then r²SCAN (68 atoms): 3,856 s on 16 vCPUs (AMD EPYC).", "a core hole of a slab in VASP, in PBEsol and then RPBE and then r²SCAN, 5 runs (68 atoms): 5,165 to 11,095 s each on 16 vCPUs (AMD EPYC, Intel Xeon)."]}